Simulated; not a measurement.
{"material": "La(001) on Y-ended YB₂(11−21) (aluminium diboride structure)", "family": "metal films on borides", "design": {"metal": "La(001)", "substrate": "YB2(11-21):Y"}, "interface": "La(001) on Y-ended YB₂(11−21) (aluminium diboride structure)", "metal_structure": "fcc", "model": "A clean film on a clean face, at 0 K. It is strained to a common cell with at least six of its atoms to a layer, and never to a smaller one or a multiple of that, even where the two lattices match, so it usually meets the face at many different sites. The work of adhesion is the work to part them, or twice the metal's surface energy if that is less. The contact angle follows from it by the Young–Dupré equation.", "method": "r²SCAN+rVV10 with PAW at 450 eV, in the DFT code. The learned potential PET-MAD searched for the face's reconstruction and the film's placing, and DFT relaxed the lowest that it found, with the ceramic's lower half held and the film's outer layers rigid. There is no dipole correction. Each material's crystal and surface energy, and an insulator's band edges, were calculated once beforehand, and aren't among this design's timed runs.", "check_against_measurements": {"summary": "The work of adhesion was compared with published wetting, mostly read at second hand (Samsonov 1973, Passerone 2006 and 2007, and others). Nearly all is of liquid drops, whose works were divided by 0.78, the median ratio of the liquids' measured tensions to the calculated surface energies. On 18 pairs, changes were 1.21 J/m² off, against 1.36 for predicting none. All 18 were calculated to wet fully, though 13 were measured at over 90°, perhaps on oxidised faces. Each value is then twice the metal's surface energy, whatever the substrate. With one disputed pair, Cu on TiB₂, the method is no better than predicting no change. The height is unchecked. Those pairs are all on TiB₂, ZrB₂ and HfB₂, so the other borides are unchecked, as are films of Sb, Bi and compounds.", "properties": {"work of adhesion": {"bar": "missed, with an error in a change of 1.21 J/m² where at most 0.45 was allowed, and 55% of signs right where 80% were needed", "least_change_taken_as_resolved": "1.3 J/m²"}}}, "warnings": ["This face's ending names its highest atoms, or an ionic crystal's highest cation, which needn't make up its whole outer plane."], "caution": "Some of these results are doubtful; see the notes after them.", "work_of_adhesion_J_per_m2": 1.68, "work_to_part_J_per_m2": 1.83, "work_to_part_before_sides_relax_J_per_m2": 2.26, "work_to_part_by_PET_MAD_J_per_m2": 1.48, "given_back_as_sides_relax_J_per_m2": {"film": 0.39, "ceramic": 0.04}, "contact_angle_degrees": 0, "metal_surface_energy_J_per_m2": 0.84, "ceramic_surface_energy_mean_of_both_faces_J_per_m2": 2.2, "first_layer_above_highest_ceramic_atom_angstrom": 2.09, "first_layer_to_nearest_ceramic_atom": {"La–Y": {"least_angstrom": 3.19, "mean_angstrom": 3.3, "film_atoms": 7, "film_atoms_near_the_least": 7, "near_means_within_angstrom": 0.35}, "La–B": {"least_angstrom": 2.77, "mean_angstrom": 3.35, "film_atoms": 7, "film_atoms_near_the_least": 4, "near_means_within_angstrom": 0.35}}, "in_the_top_angstrom_of_a_cell_of_the_bare_face": "1 Y and 2 B", "area_angstrom2": 95.7, "film_principal_strains": [0.0312, -0.0305], "angle_as_laid_between_film_shortest_in_plane_bond_and_face_shortest_repeat_degrees": 21.5, "k_mesh": [5, 2, 1], "crystals": ["YB₂ is indexed in P6/mmm, with a = 3.294 Å, c = 3.857 Å, as DFT relaxed it. It started from the Crystallography Open Database's entry 1510853, which PET-MAD relaxed first."], "structure_relaxed_by_PET_MAD": {"cell_angstrom": [[1.863, -4.718, 0.0], [18.427, 4.718, 0.0], [0.0, 0.0, 29.234]], "elements": ["Y", "Y", "Y", "Y", "B", "B", "B", "B", "B", "B", "B", "B", "Y", "Y", "Y", "Y", "B", "B", "B", "B", "B", "B", "B", "B", "Y", "Y", "Y", "Y", "B", "B", "B", "B", "B", "B", "B", "B", "Y", "Y", "Y", "Y", "B", "B", "B", "B", "B", "B", "B", "B", "Y", "Y", "Y", "Y", "B", "B", "B", "B", "B", "B", "B", "B", "Y", "Y", "Y", "Y", "B", "B", "B", "B", "B", "B", "B", "B", "La", "La", "La", "La", "La", "La", "La", "La", "La", "La", "La", "La", "La", "La", "La", "La", "La", "La", "La", "La", "La", "La", "La", "La", "La", "La", "La", "La"], "positions_angstrom": [[17.233, 2.024, 13.622], [3.836, -2.561, 13.522], [8.917, -2.673, 13.598], [12.146, 2.137, 13.58], [18.841, -0.084, 12.728], [3.6, -0.062, 12.63], [8.709, -0.1, 12.71], [13.772, -0.08, 12.646], [14.742, 1.365, 12.691], [1.397, -3.356, 12.665], [6.419, -3.331, 12.696], [9.71, 1.331, 12.676], [16.256, -0.715, 12.127], [1.044, -0.722, 12.176], [6.089, -0.695, 12.104], [11.209, -0.743, 12.172], [16.942, 3.431, 11.322], [3.562, -1.25, 11.262], [8.65, -1.285, 11.312], [13.726, -1.27, 11.281], [15.852, 1.844, 11.304], [2.474, -2.881, 11.264], [7.561, -2.866, 11.302], [10.777, 1.828, 11.28], [18.382, 1.276, 10.521], [5.022, -3.423, 10.499], [8.244, 1.276, 10.526], [13.313, 1.286, 10.512], [15.847, 0.686, 9.782], [2.485, -4.034, 9.782], [5.698, 0.692, 9.776], [10.775, 0.679, 9.786], [18.012, 3.863, 9.81], [4.645, -0.841, 9.781], [9.731, -0.855, 9.806], [14.799, -0.849, 9.788], [15.494, 3.262, 9.006], [2.14, -1.456, 9.006], [7.212, -1.456, 9.006], [12.285, -1.456, 9.006], [16.959, 1.14, 8.278], [3.605, -3.578, 8.278], [6.814, 1.14, 8.278], [11.887, 1.14, 8.278], [17.991, 2.671, 8.316], [4.636, -2.047, 8.316], [9.709, -2.047, 8.316], [12.918, 2.671, 8.316], [19.55, 0.584, 7.358], [4.333, 0.584, 7.358], [9.405, 0.584, 7.358], [14.478, 0.584, 7.358], [16.967, 0.076, 6.926], [1.75, 0.076, 6.926], [6.822, 0.076, 6.926], [11.895, 0.076, 6.926], [14.816, 3.466, 5.886], [1.461, -1.252, 5.886], [6.534, -1.252, 5.886], [11.606, -1.252, 5.886], [17.19, 2.36, 5.53], [3.836, -2.358, 5.53], [8.908, -2.358, 5.53], [12.118, 2.36, 5.53], [18.95, 3.162, 7.083], [5.595, -1.556, 7.083], [10.668, -1.556, 7.083], [13.877, 3.162, 7.083], [17.807, -0.14, 5.5], [2.59, -0.14, 5.5], [7.662, -0.14, 5.5], [12.735, -0.14, 5.5], [6.564, -1.123, 15.66], [5.566, -4.471, 15.436], [1.381, -3.811, 15.42], [9.914, 0.558, 15.405], [9.164, -2.572, 17.043], [15.314, 3.438, 15.753], [14.23, 0.176, 15.422], [6.712, -3.737, 18.58], [3.54, -2.364, 17.929], [0.112, -0.868, 18.123], [11.978, -1.42, 18.115], [8.726, -0.049, 18.751], [16.966, 0.855, 18.118], [13.274, 2.099, 18.135], [5.999, -1.116, 21.119], [4.432, -4.486, 21.119], [1.001, -3.138, 21.119], [10.998, 0.906, 21.119], [9.43, -2.464, 21.119], [15.997, 2.928, 21.119], [14.429, -0.442, 21.119], [6.931, -3.475, 23.734], [3.5, -2.127, 23.734], [0.069, -0.779, 23.734], [11.93, -1.453, 23.734], [8.499, -0.105, 23.734], [16.928, 0.569, 23.734], [13.498, 1.917, 23.734]]}, "structure_relaxed_by_DFT": {"cell_angstrom": [[1.863, -4.718, 0.0], [18.427, 4.718, 0.0], [0.0, 0.0, 29.234]], "elements": ["Y", "Y", "Y", "Y", "B", "B", "B", "B", "B", "B", "B", "B", "Y", "Y", "Y", "Y", "B", "B", "B", "B", "B", "B", "B", "B", "Y", "Y", "Y", "Y", "B", "B", "B", "B", "B", "B", "B", "B", "Y", "Y", "Y", "Y", "B", "B", "B", "B", "B", "B", "B", "B", "Y", "Y", "Y", "Y", "B", "B", "B", "B", "B", "B", "B", "B", "Y", "Y", "Y", "Y", "B", "B", "B", "B", "B", "B", "B", "B", "La", "La", "La", "La", "La", "La", "La", "La", "La", "La", "La", "La", "La", "La", "La", "La", "La", "La", "La", "La", "La", "La", "La", "La", "La", "La", "La", "La"], "positions_angstrom": [[17.293, 2.018, 13.57], [3.778, -2.523, 13.491], [8.911, -2.661, 13.568], [12.065, 2.163, 13.548], [18.877, -0.129, 12.678], [3.63, -0.062, 12.605], [8.73, -0.119, 12.658], [13.815, -0.096, 12.621], [14.789, 1.348, 12.667], [1.44, -3.398, 12.636], [6.447, -3.347, 12.645], [9.73, 1.297, 12.621], [16.28, -0.73, 12.103], [1.07, -0.73, 12.117], [6.115, -0.706, 12.074], [11.222, -0.751, 12.116], [16.956, 3.406, 11.289], [3.579, -1.253, 11.232], [8.66, -1.298, 11.276], [13.743, -1.272, 11.248], [15.873, 1.835, 11.287], [2.484, -2.901, 11.239], [7.566, -2.868, 11.272], [10.783, 1.811, 11.25], [18.391, 1.262, 10.509], [5.029, -3.425, 10.491], [8.248, 1.272, 10.505], [13.321, 1.282, 10.513], [15.855, 0.683, 9.761], [2.496, -4.032, 9.753], [5.706, 0.688, 9.754], [10.786, 0.685, 9.754], [18.025, 3.853, 9.77], [4.658, -0.849, 9.747], [9.744, -0.865, 9.768], [14.811, -0.855, 9.756], [15.494, 3.262, 9.006], [2.14, -1.456, 9.006], [7.212, -1.456, 9.006], [12.285, -1.456, 9.006], [16.959, 1.14, 8.278], [3.605, -3.578, 8.278], [6.814, 1.14, 8.278], [11.887, 1.14, 8.278], [17.991, 2.671, 8.316], [4.636, -2.047, 8.316], [9.709, -2.047, 8.316], [12.918, 2.671, 8.316], [19.55, 0.584, 7.358], [4.333, 0.584, 7.358], [9.405, 0.584, 7.358], [14.478, 0.584, 7.358], [16.967, 0.076, 6.926], [1.75, 0.076, 6.926], [6.822, 0.076, 6.926], [11.895, 0.076, 6.926], [14.816, 3.466, 5.886], [1.461, -1.252, 5.886], [6.534, -1.252, 5.886], [11.606, -1.252, 5.886], [17.19, 2.36, 5.53], [3.836, -2.358, 5.53], [8.908, -2.358, 5.53], [12.118, 2.36, 5.53], [18.95, 3.162, 7.083], [5.595, -1.556, 7.083], [10.668, -1.556, 7.083], [13.877, 3.162, 7.083], [17.807, -0.14, 5.5], [2.59, -0.14, 5.5], [7.662, -0.14, 5.5], [12.735, -0.14, 5.5], [6.645, -1.012, 15.683], [5.546, -4.367, 15.396], [1.465, -3.988, 15.338], [9.886, 0.532, 15.344], [9.367, -2.536, 16.847], [15.31, 3.428, 15.64], [14.286, 0.261, 15.339], [6.763, -3.587, 18.494], [3.528, -2.209, 18.023], [0.12, -0.764, 18.402], [12.058, -1.33, 18.167], [8.615, -0.076, 18.844], [17.0, 0.823, 18.212], [13.364, 2.104, 18.175], [6.009, -1.09, 21.019], [4.441, -4.46, 21.019], [1.01, -3.112, 21.019], [11.008, 0.932, 21.019], [9.44, -2.438, 21.019], [16.007, 2.954, 21.019], [14.439, -0.416, 21.019], [6.941, -3.449, 23.634], [3.51, -2.101, 23.634], [0.079, -0.753, 23.634], [11.939, -1.427, 23.634], [8.508, -0.079, 23.634], [16.938, 0.595, 23.634], [13.507, 1.943, 23.634]]}, "work_of_adhesion_is_capped": "The calculated work to part is larger than the metal's own work of cohesion, so the work of adhesion is the latter. The work to part is the interface's, and a margin of under about 0.1 J/m² doesn't settle which would break first.", "notes_on_the_results": {"warnings": ["The first layer's atoms have moved sideways against one another by 0.9 Å in rms, so that layer has turned or rearranged under the rest of the film, and the results are for that structure. In PET-MAD this placing takes 1.48 J/m² to part, against a median of 1.48 for all 16."]}, "run_times": ["search of a film's placings with PET-MAD (100 atoms): 64 s on 16 vCPUs (AMD EPYC).", "r²SCAN+rVV10 relaxation of a slab, 5 runs (28 to 100 atoms): 79 to 874 s each on 16 vCPUs (AMD EPYC)."]}